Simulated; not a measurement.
{"film": "amorphous In–Ga–Zn oxide (In:Ga:Zn = 2:1:1)", "defect": "an added water molecule", "series": "Water molecules in amorphous In–Ga–Zn oxide (In:Ga:Zn = 2:1:1), from site to site", "method": "Plane-wave PAW DFT in our DFT code, at the one k-point (¼, ¼, ¼) and at the film's own fixed lattice. r²SCAN found the structures, with the middle of a smooth cutoff at 330 eV in the searches and then at 540 eV. HSE06, DD-PBE0 and HISS are single points at those structures, at 510 eV. DD-PBE0 has 1/ε∞ = 0.267 of exact exchange, by the film's calculated ε∞, and HISS is a double range-separated hybrid. An even number of electrons was relaxed without spin, and then tested for a lower magnetic state in r²SCAN, but not in the hybrids. \"HSE06, relaxed\" is no single point, but has each structure converged again in HSE06. At each charge DFT relaxed starting structures about the site. Where a first round of those gave a form of the wanted sort, with an even number of electrons, a learned potential proposed more. The lowest form of that sort was taken, which needn't be the lowest in the cell. Where hops were searched, it then settled, step by step, into any lower minimum that it reaches with its charge kept, either over less than 0.2 eV or, if that minimum is no hop away, by a way no higher than its lowest hop. The film wasn't annealed about it. Only the neutral molecule was searched, whole or split into two hydroxyls. For those, each H in turn was also tried on every O within 6 Å of the chosen one, so they needn't be neighbours. The first starts lay within about 3.5 Å of the chosen O, and were followed wherever they relaxed to. No dispersion correction was added, which would lower a molecule's energy in the film. Its turning and rattling are treated as harmonic vibrations, which is crude in a wide void. A formation energy counts from the free molecule at rest. The edges are from a 2×2×2 mesh through Γ. Electrons that spread over more than a quarter of the atoms are the band's, and give no value. Atoms' charges and spins, lengths and harmonic wavenumbers are r²SCAN's, the last with all but the defect's own atoms held. A free energy adds the ideal gases, those atoms' modes and an O₂'s spin states, less the chosen O's three modes for each O of the film that those atoms include or replace, and no other change in the film's vibrations or edges. To see whether the glass itself had relaxed, each of r²SCAN's forms was undone and relaxed, which can miss a gain. A form one hop away wasn't, and may include one. It's the end of a hop that was recorded, and others may end lower. In, Ga and Zn count as bonded to O, F or N within 2.65, 2.35 and 2.5 Å, and to Cl within 0.35 more. Two anions are bonded within 2.1 Å, or 2.3 with Cl. A metal's count of O leaves out an added O₂. Its bond to O is broken or made if it passes that length by 0.15 Å on both sides. Coordinates are in Å from the middle of the defect's anions, or from the O that has most of a lone hole, as are a form's distances to the chosen site and to other forms. The film's change leaves out any atom that is added or taken out, with its bonds.", "film's_making": "The film is modelled by 8 cubic, periodic and stoichiometric cells of 171 atoms, with no surface and no hydrogen of their own. A learned potential cooled each from a melt, at 10 K/ps from 1,900 to 700 K, at no pressure. r²SCAN relaxed the cells to zero pressure, though a cube keeps a shear stress of about 1 GPa, and aged them: it put a vacancy (neutral, and +2) or a proton at each O, or a hydride beside each metal atom, relaxed, undid that and relaxed again, and kept any form that was over 0.04 eV lower with no O–O or metal–metal bond. A wider search can still find lower ones. A sputtered or ALD film isn't made so, and its structure may differ.", "known_errors": "At 30 sites of ten such defects in three compositions, r²SCAN's search was repeated with up to twice the starts and other random shakes. Of their 55 forms, 51 kept their energy within 0.05 eV. The other four differed by 0.3 to 0.5 eV (20 to 35% of r²SCAN's mean gap), two each way, so a search can miss a lower form. In cells four times as large, relaxed again in r²SCAN at the lower cutoff and with no new search, 55 formation energies moved by 0.13 eV, and 39 levels by 0.12 (root mean squares; both about 9% of that gap). Those of charged added O, of two holes and of two trapped electrons moved by up to 0.5. At the same structures, 16 r²SCAN levels differed in VASP by 0.04 eV, and 47 formation energies by 0.08 (root mean squares; 3 and 6% of that gap).", "lab_check": "No energy or level of this defect in an amorphous film was compared with a measurement, so those and their trends with composition are unchecked. In crystals, the enthalpies of making Zn(OH)₂, GaOOH and In(OH)₃ from their metals' oxides and water vapour were compared with measured ones, at 298 K and with r²SCAN's harmonic modes. HSE06's were 20% off (0.14 eV for each H₂O; a root mean square), within our bar of 0.2 eV, DD-PBE0's 19%, HISS's 18% and r²SCAN's 6%. HSE06's changes between metals were off by 97% of the measured changes (0.2 eV), which misses our bar of 50%, mostly as it binds GaOOH's water too weakly. The other hybrids' were about as far off, and r²SCAN's by 25%.", "cell": {"atoms": "In36 Ga18 Zn18 O99", "side_Å": 13.19, "film's_density_g/cm³": 6.1}, "site": "cell 5, site 138, an O that was chosen beside its cell's widest void", "cell's_gap_eV": {"r²SCAN": 1.26, "HSE06": 2.34, "DD-PBE0": 3.2, "HISS": 3.25, "HSE06, relaxed": 2.39}, "charges": [{"charge": "0", "starting_structures": "171", "it_is": "two hydroxyls", "its_anions": [{"atom": "O", "its_metals_(and_how_many_O_each_has)": "Zn at 2.06 Å (5 O), In at 2.11 Å (5 O)", "Bader_charge_e": -1.26}, {"atom": "O", "its_metals_(and_how_many_O_each_has)": "Ga at 1.85 Å (4 O), Zn at 2.04 Å (5 O)", "Bader_charge_e": -1.29}], "hydrogen": [{"nearest_O_Å": 0.984, "next_O_Å": 1.8, "between_those_O_Å": 2.75, "nearest_O's_metals": "Ga at 1.85 Å (4 O), Zn at 2.04 Å (5 O)", "other_H_Å": 3.919, "Bader_charge_e": 0.62}, {"nearest_O_Å": 0.97, "next_O_Å": 2.05, "between_those_O_Å": 2.67, "nearest_O's_metals": "Zn at 2.06 Å (5 O), In at 2.11 Å (5 O)", "other_H_Å": 3.919, "Bader_charge_e": 0.57}], "from_the_chosen_site_Å": 3.09, "film's_change": {"furthest_move": "O by 1.34 Å", "move_over_0.5_Å": "2 O", "bonds_broken": "2 In–O and 1 Ga–O", "bonds_made": "1 In–O"}, "its_own_atoms'_wavenumbers_cm⁻¹": [3653, 3354, 1149, 884, 761, 654, 567, 484, 330, 268, 210, 178], "formation_energy_eV": {"r²SCAN": -1.35, "HSE06": -1.16, "DD-PBE0": -1.2, "HISS": -1.42, "HSE06, relaxed": -1.16}, "to_add_for_a_free_energy_eV": {"against": "0.01 bar of H₂O", "100 °C": 0.83}, "lowest_form_of_the_other_sort": {"it_is": "a whole molecule", "its_anions": [{"atom": "O", "its_metals_(and_how_many_O_each_has)": "Zn at 2.08 Å (4 O)", "Bader_charge_e": -1.25}], "hydrogen": [{"nearest_O_Å": 0.969, "next_O_Å": 2.31, "between_those_O_Å": 3.16, "nearest_O's_metals": "Zn at 2.08 Å (4 O)", "other_H_Å": 1.565, "Bader_charge_e": 0.61}, {"nearest_O_Å": 1.002, "next_O_Å": 1.66, "between_those_O_Å": 2.66, "nearest_O's_metals": "Zn at 2.08 Å (4 O)", "other_H_Å": 1.565, "Bader_charge_e": 0.64}], "from_the_chosen_site_Å": 3.05, "film's_change": {"furthest_move": "Zn by 0.59 Å", "move_over_0.5_Å": "1 Zn", "bonds_broken": "1 Zn–O"}, "its_own_atoms'_wavenumbers_cm⁻¹": [3690, 3013, 1639, 975, 655, 554, 342, 189, 118], "formation_energy_eV": {"r²SCAN": -0.99, "HSE06": -0.75, "DD-PBE0": -0.75, "HISS": -0.8, "HSE06, relaxed": -0.75}, "to_add_for_a_free_energy_eV": {"against": "0.01 bar of H₂O", "100 °C": 0.82}}}], "two_hydroxyls_over_the_whole_molecule_eV": {"r²SCAN": -0.36, "HSE06": -0.41, "DD-PBE0": -0.45, "HISS": -0.63, "HSE06, relaxed": -0.41}, "note_on_the_runs": "A run of rough relaxations has up to four, with the time of all and the steps of the longest.", "run_times": ["rough r²SCAN relaxations of a search, in our DFT code, 46 runs (171 to 174 atoms): 103 to 2,730 s each on 4 vCPUs (AMD EPYC, Intel Xeon).", "relaxations with a learned potential, and not DFT (174 atoms): 7 s on one shared H100.", "r²SCAN relaxation and single point, in our DFT code, 3 runs (171 to 174 atoms): 172 to 417 s each on 8 vCPUs (AMD EPYC, Intel Xeon).", "single points in HSE06, DD-PBE0, HISS, with the search for lower states, in our DFT code, 3 runs (171 to 174 atoms): 45 to 65 s each on one H100.", "HSE06 relaxation and single point, in our DFT code, 2 runs (174 atoms): 26 to 35 s each on one H100.", "r²SCAN force constants by finite differences, in our DFT code, 3 runs (171 to 174 atoms): 402 to 2,745 s each on 8 vCPUs (Intel Xeon).", "the molecule H₂O in each method, with its modes, in our DFT code (3 atoms): 161 s on 8 vCPUs (AMD EPYC).", "rough r²SCAN relaxations of a search, in our DFT code (171 atoms): 49 s on 8 vCPUs (AMD EPYC).", "HSE06 relaxation and single point, in our DFT code (171 atoms): 23 s on one H200.", "single points in r²SCAN, HSE06, DD-PBE0, HISS, with the search for lower states, in our DFT code (171 atoms): 144 s on one H200.", "single points in HSE06, with the search for lower states, in our DFT code (171 atoms): 37 s on one H200."]}